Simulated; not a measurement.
{"material": "amorphous Y₀.₈Ga₀.₂O₁.₅ on GaN", "family": "amorphous insulators on GaN and silicon carbide", "design": {"channel": "GaN", "host": "Y", "guest": "Ga", "share": 0.2, "nitrogen": 0}, "what": "one periodic stack of amorphous Y₀.₈Ga₀.₂O₁.₅ and GaN(0001), with two interfaces", "formula": "Ga129Y35H18N120O75", "method": "Quenched from the melt with the learned potential PET-MAD, and partly relaxed in r²SCAN with the channel's inner planes held. The barriers use this stack's line-up, HSE06 edges for the channel, and dielectric-dependent PBE0 edges for the vibrating glass. The channel is two mirrored halves, whose backs are capped with hydrogen and face each other across a gap.", "check_against_measurements": {"summary": "Barriers for holes were compared with 18 photoemission values from three groups, mostly of simple oxides on GaN. A change of insulator within one group's values was 0.63 eV off, against 1.03 eV for predicting no change, but among the metal oxides alone it was hardly better than predicting no change. Barriers for electrons failed the same check (1.6 eV off, no better than no change), and oxynitrides, the interface's own dipole and the other properties are unchecked.", "properties": {"barrier for holes": {"bar": "missed, with an error in a change of 0.63 eV, where 0.5 was allowed and predicting no change gives 1.03", "least_change_taken_as_resolved": "0.65 eV"}}, "failed": {"barrier for electrons": "an error in a change of 1.63 eV, against a bar of 0.50 and 1.60 for predicting no change"}}, "known_limit": "Against 12 measured cases on GaN and SiC, ten of this method's conduction edges were within about 0.8 eV, as often high as low. MgO's was about 3 eV too low, and that of an oxide of Al and Ti 1.5 eV too high. So a change in the barrier for electrons between insulators was no better than predicting none.", "caveats": ["By our own rule, a cell is partly crystallised if its cations' strongest Bragg peak is over half a perfect crystal's. Glassy ones have 0.15 to 0.4 of it, and some lie between.", "The hybrid's gaps of these glasses can miss those of real films by about 2 eV either way. Silica's is 9.9 eV against a measured 8.9 (Afanas'ev and Stesmans, 2000), and MgO's barriers on GaN are 2.3 eV for holes and 0.1 for electrons, against a measured 1.2 and 2.8 (Supardan and colleagues, 2019)."], "quench_ps": 13.8, "partly_crystallised": false, "strongest_bragg_peak_of_the_cations": 0.29, "barriers_ev": {"electrons": 0.858, "holes": 1.523}, "r2scan_gap_at_one_k_point_ev": 2.182, "largest_force_left_ev_angstrom": 0.063, "structure_from_learned_potential": {"lattice_angstrom": [[9.567, 5.524, 0.0], [-9.567, 5.524, 0.0], [0.0, 0.0, 47.69]], "sites_fractional": [["Ga", 0.0044, 0.4986, 0.5894], ["Ga", 0.1675, 0.8362, 0.5894], ["Ga", 0.9932, 0.9952, 0.5874], ["Ga", 0.1743, 0.3358, 0.588], ["Ga", 0.3364, 0.6712, 0.5897], ["Ga", 0.3337, 0.1674, 0.5864], ["Ga", 0.5091, 0.4985, 0.5891], ["Ga", 0.6651, 0.8329, 0.5898], ["Ga", 0.5028, 0.0028, 0.5892], ["Ga", 0.6712, 0.3323, 0.5887], ["Ga", 0.8377, 0.6657, 0.5876], ["Ga", 0.8391, 0.1661, 0.5869], ["N", 0.1682, 0.6678, 0.5762], ["N", 0.3354, 0.0003, 0.5748], ["N", 0.1631, 0.1643, 0.5747], ["N", 0.3423, 0.5053, 0.5758], ["N", 0.501, 0.8349, 0.5753], ["N", 0.5049, 0.3325, 0.5745], ["N", 0.6707, 0.6683, 0.5756], ["N", 0.8295, 0.9955, 0.5738], ["N", 0.6704, 0.167, 0.5751], ["N", 0.8375, 0.4983, 0.575], ["N", 0.0021, 0.8326, 0.5744], ["N", 0.0066, 0.3357, 0.5747], ["Ga", 0.1669, 0.6669, 0.5347], ["Ga", 0.3337, 0.9994, 0.5341], ["Ga", 0.1656, 0.1663, 0.5338], ["Ga", 0.335, 0.5013, 0.5345], ["Ga", 0.5003, 0.8336, 0.5344], ["Ga", 0.5012, 0.3338, 0.5338], ["Ga", 0.6671, 0.6673, 0.5344], ["Ga", 0.8324, 0.9988, 0.5336], ["Ga", 0.6666, 0.1665, 0.5341], ["Ga", 0.834, 0.4995, 0.5341], ["Ga", 0.0006, 0.8331, 0.5338], ["Ga", 0.001, 0.3341, 0.5339], ["N", 0.0, 0.5, 0.5205], ["N", 0.1667, 0.8333, 0.5205], ["N", 0.0, 0.0, 0.5205], ["N", 0.1667, 0.3333, 0.5205], ["N", 0.3333, 0.6667, 0.5205], ["N", 0.3333, 0.1667, 0.5205], ["N", 0.5, 0.5, 0.5205], ["N", 0.6667, 0.8333, 0.5205], ["N", 0.5, 0.0, 0.5205], ["N", 0.6667, 0.3333, 0.5205], ["N", 0.8333, 0.6667, 0.5205], ["N", 0.8333, 0.1667, 0.5205], ["Ga", 0.0, 0.5, 0.4794], ["Ga", 0.1667, 0.8333, 0.4794], ["Ga", 0.0, 0.0, 0.4794], ["Ga", 0.1667, 0.3333, 0.4794], ["Ga", 0.3333, 0.6667, 0.4794], ["Ga", 0.3333, 0.1667, 0.4794], ["Ga", 0.5, 0.5, 0.4794], ["Ga", 0.6667, 0.8333, 0.4794], ["Ga", 0.5, 0.0, 0.4794], ["Ga", 0.6667, 0.3333, 0.4794], ["Ga", 0.8333, 0.6667, 0.4794], ["Ga", 0.8333, 0.1667, 0.4794], ["N", 0.1667, 0.6667, 0.466], ["N", 0.3333, 1.0, 0.466], ["N", 0.1667, 0.1667, 0.466], ["N", 0.3333, 0.5, 0.466], ["N", 0.5, 0.8333, 0.466], ["N", 0.5, 0.3333, 0.466], ["N", 0.6667, 0.6667, 0.466], ["N", 0.8333, 1.0, 0.466], ["N", 0.6667, 0.1667, 0.466], ["N", 0.8333, 0.5, 0.466], ["N", 0.0, 0.8333, 0.466], ["N", 1.0, 0.3333, 0.466], ["Ga", 0.1667, 0.6667, 0.425], ["Ga", 0.3333, 1.0, 0.425], ["Ga", 0.1667, 0.1667, 0.425], ["Ga", 0.3333, 0.5, 0.425], ["Ga", 0.5, 0.8333, 0.425], ["Ga", 0.5, 0.3333, 0.425], ["Ga", 0.6667, 0.6667, 0.425], ["Ga", 0.8333, 1.0, 0.425], ["Ga", 0.6667, 0.1667, 0.425], ["Ga", 0.8333, 0.5, 0.425], ["Ga", 0.0, 0.8333, 0.425], ["Ga", 1.0, 0.3333, 0.425], ["N", 0.0, 0.5, 0.4115], ["N", 0.1667, 0.8333, 0.4115], ["N", 0.0, 0.0, 0.4115], ["N", 0.1667, 0.3333, 0.4115], ["N", 0.3333, 0.6667, 0.4115], ["N", 0.3333, 0.1667, 0.4115], ["N", 0.5, 0.5, 0.4115], ["N", 0.6667, 0.8333, 0.4115], ["N", 0.5, 0.0, 0.4115], ["N", 0.6667, 0.3333, 0.4115], ["N", 0.8333, 0.6667, 0.4115], ["N", 0.8333, 0.1667, 0.4115], ["Ga", 0.0, 0.5, 0.3705], ["Ga", 0.1667, 0.8333, 0.3705], ["Ga", 0.0, 0.0, 0.3705], ["Ga", 0.1667, 0.3333, 0.3705], ["Ga", 0.3333, 0.6667, 0.3705], ["Ga", 0.3333, 0.1667, 0.3705], ["Ga", 0.5, 0.5, 0.3705], ["Ga", 0.6667, 0.8333, 0.3705], ["Ga", 0.5, 0.0, 0.3705], ["Ga", 0.6667, 0.3333, 0.3705], ["Ga", 0.8333, 0.6667, 0.3705], ["Ga", 0.8333, 0.1667, 0.3705], ["N", 0.1667, 0.6667, 0.3571], ["N", 0.3333, 1.0, 0.3571], ["N", 0.1667, 0.1667, 0.3571], ["N", 0.3333, 0.5, 0.3571], ["N", 0.5, 0.8333, 0.3571], ["N", 0.5, 0.3333, 0.3571], ["N", 0.6667, 0.6667, 0.3571], ["N", 0.8333, 1.0, 0.3571], ["N", 0.6667, 0.1667, 0.3571], ["N", 0.8333, 0.5, 0.3571], ["N", 0.0, 0.8333, 0.3571], ["N", 1.0, 0.3333, 0.3571], ["H", 0.3333, 1.0, 0.3357], ["H", 0.1667, 0.1667, 0.3357], ["H", 0.3333, 0.5, 0.3357], ["H", 0.5, 0.8333, 0.3357], ["H", 0.6667, 0.6667, 0.3357], ["H", 0.6667, 0.1667, 0.3357], ["H", 0.8333, 0.5, 0.3357], ["H", 0.0, 0.8333, 0.3357], ["H", 1.0, 0.3333, 0.3357], ["Ga", 0.0003, 0.4992, 0.9999], ["Ga", 0.1668, 0.8286, 0.0041], ["Ga", 0.0021, 0.0018, 0.0009], ["Ga", 0.1705, 0.3366, 0.9996], ["Ga", 0.3342, 0.6637, 0.0004], ["Ga", 0.3363, 0.1645, 0.0021], ["Ga", 0.4994, 0.4965, 0.0019], ["Ga", 0.6653, 0.8256, 0.9985], ["Ga", 0.5106, 0.9998, 0.0], ["Ga", 0.6646, 0.3316, 0.9988], ["Ga", 0.8371, 0.6669, 0.9992], ["Ga", 0.8366, 0.1639, 0.9979], ["N", 0.1662, 0.6613, 0.0146], ["N", 0.3394, 0.9973, 0.0139], ["N", 0.1696, 0.1691, 0.0139], ["N", 0.3349, 0.4997, 0.0143], ["N", 0.5024, 0.829, 0.0135], ["N", 0.5011, 0.3302, 0.0144], ["N", 0.6696, 0.6645, 0.0135], ["N", 0.8313, 0.9959, 0.0122], ["N", 0.6731, 0.1689, 0.0128], ["N", 0.8331, 0.4985, 0.0126], ["N", 0.9998, 0.8336, 0.0141], ["N", 0.9996, 0.3312, 0.0128], ["Ga", 0.1665, 0.6649, 0.0551], ["Ga", 0.3351, 0.0001, 0.0548], ["Ga", 0.1672, 0.1676, 0.0546], ["Ga", 0.3333, 0.4999, 0.0547], ["Ga", 0.5005, 0.8325, 0.0542], ["Ga", 0.5008, 0.333, 0.0549], ["Ga", 0.6677, 0.6671, 0.0542], ["Ga", 0.8323, 0.9995, 0.0538], ["Ga", 0.6681, 0.1675, 0.0539], ["Ga", 0.8332, 0.4998, 0.0538], ["Ga", 0.9989, 0.8331, 0.0549], ["Ga", 0.9997, 0.3328, 0.0538], ["N", 0.0, 0.5, 0.0679], ["N", 0.1667, 0.8333, 0.0679], ["N", 0.0, 0.0, 0.0679], ["N", 0.1667, 0.3333, 0.0679], ["N", 0.3333, 0.6667, 0.0679], ["N", 0.3333, 0.1667, 0.0679], ["N", 0.5, 0.5, 0.0679], ["N", 0.6667, 0.8333, 0.0679], ["N", 0.5, 0.0, 0.0679], ["N", 0.6667, 0.3333, 0.0679], ["N", 0.8333, 0.6667, 0.0679], ["N", 0.8333, 0.1667, 0.0679], ["Ga", 0.0, 0.5, 0.1089], ["Ga", 0.1667, 0.8333, 0.1089], ["Ga", 0.0, 0.0, 0.1089], ["Ga", 0.1667, 0.3333, 0.1089], ["Ga", 0.3333, 0.6667, 0.1089], ["Ga", 0.3333, 0.1667, 0.1089], ["Ga", 0.5, 0.5, 0.1089], ["Ga", 0.6667, 0.8333, 0.1089], ["Ga", 0.5, 0.0, 0.1089], ["Ga", 0.6667, 0.3333, 0.1089], ["Ga", 0.8333, 0.6667, 0.1089], ["Ga", 0.8333, 0.1667, 0.1089], ["N", 0.1667, 0.6667, 0.1223], ["N", 0.3333, 1.0, 0.1223], ["N", 0.1667, 0.1667, 0.1223], ["N", 0.3333, 0.5, 0.1223], ["N", 0.5, 0.8333, 0.1223], ["N", 0.5, 0.3333, 0.1223], ["N", 0.6667, 0.6667, 0.1223], ["N", 0.8333, 1.0, 0.1223], ["N", 0.6667, 0.1667, 0.1223], ["N", 0.8333, 0.5, 0.1223], ["N", 0.0, 0.8333, 0.1223], ["N", 1.0, 0.3333, 0.1223], ["Ga", 0.1667, 0.6667, 0.1634], ["Ga", 0.3333, 1.0, 0.1634], ["Ga", 0.1667, 0.1667, 0.1634], ["Ga", 0.3333, 0.5, 0.1634], ["Ga", 0.5, 0.8333, 0.1634], ["Ga", 0.5, 0.3333, 0.1634], ["Ga", 0.6667, 0.6667, 0.1634], ["Ga", 0.8333, 1.0, 0.1634], ["Ga", 0.6667, 0.1667, 0.1634], ["Ga", 0.8333, 0.5, 0.1634], ["Ga", 0.0, 0.8333, 0.1634], ["Ga", 1.0, 0.3333, 0.1634], ["N", 0.0, 0.5, 0.1768], ["N", 0.1667, 0.8333, 0.1768], ["N", 0.0, 0.0, 0.1768], ["N", 0.1667, 0.3333, 0.1768], ["N", 0.3333, 0.6667, 0.1768], ["N", 0.3333, 0.1667, 0.1768], ["N", 0.5, 0.5, 0.1768], ["N", 0.6667, 0.8333, 0.1768], ["N", 0.5, 0.0, 0.1768], ["N", 0.6667, 0.3333, 0.1768], ["N", 0.8333, 0.6667, 0.1768], ["N", 0.8333, 0.1667, 0.1768], ["Ga", 0.0, 0.5, 0.2178], ["Ga", 0.1667, 0.8333, 0.2178], ["Ga", 0.0, 0.0, 0.2178], ["Ga", 0.1667, 0.3333, 0.2178], ["Ga", 0.3333, 0.6667, 0.2178], ["Ga", 0.3333, 0.1667, 0.2178], ["Ga", 0.5, 0.5, 0.2178], ["Ga", 0.6667, 0.8333, 0.2178], ["Ga", 0.5, 0.0, 0.2178], ["Ga", 0.6667, 0.3333, 0.2178], ["Ga", 0.8333, 0.6667, 0.2178], ["Ga", 0.8333, 0.1667, 0.2178], ["N", 0.1667, 0.6667, 0.2313], ["N", 0.3333, 1.0, 0.2313], ["N", 0.1667, 0.1667, 0.2313], ["N", 0.3333, 0.5, 0.2313], ["N", 0.5, 0.8333, 0.2313], ["N", 0.5, 0.3333, 0.2313], ["N", 0.6667, 0.6667, 0.2313], ["N", 0.8333, 1.0, 0.2313], ["N", 0.6667, 0.1667, 0.2313], ["N", 0.8333, 0.5, 0.2313], ["N", 0.0, 0.8333, 0.2313], ["N", 1.0, 0.3333, 0.2313], ["H", 0.3333, 1.0, 0.2526], ["H", 0.1667, 0.1667, 0.2526], ["H", 0.3333, 0.5, 0.2526], ["H", 0.5, 0.8333, 0.2526], ["H", 0.6667, 0.6667, 0.2526], ["H", 0.6667, 0.1667, 0.2526], ["H", 0.8333, 0.5, 0.2526], ["H", 0.0, 0.8333, 0.2526], ["H", 1.0, 0.3333, 0.2526], ["O", 0.4959, 0.9101, 0.9047], ["O", 0.1, 0.1697, 0.6776], ["O", 0.2186, 0.7713, 0.698], ["Y", 0.5627, 0.7011, 0.8407], ["Ga", 0.9018, 0.8786, 0.8834], ["Y", 0.265, 0.0787, 0.8816], ["O", 0.1905, 0.6685, 0.9163], ["O", 0.8208, 0.2236, 0.6757], ["Y", 0.3852, 0.0137, 0.7115], ["O", 0.7808, 0.932, 0.6861], ["O", 0.4602, 0.7832, 0.739], ["O", 0.4346, 0.4672, 0.755], ["Ga", 0.8423, 0.4987, 0.6418], ["Ga", 0.3974, 0.9389, 0.827], ["O", 0.1864, 0.932, 0.9174], ["O", 0.5605, 0.2419, 0.7214], ["O", 0.1968, 0.3625, 0.6264], ["Y", 0.0615, 0.7867, 0.8388], ["Y", 0.4905, 0.303, 0.8198], ["O", 0.3345, 0.1477, 0.9631], ["O", 0.8061, 0.6183, 0.7415], ["O", 0.1098, 0.6023, 0.8499], ["O", 0.9524, 0.7364, 0.8844], ["O", 0.6474, 0.734, 0.7963], ["Y", 0.1533, 0.0273, 0.6494], ["O", 0.7779, 0.3978, 0.8474], ["O", 0.4863, 0.1929, 0.897], ["Ga", 0.1641, 0.5155, 0.9427], ["Ga", 0.2404, 0.3193, 0.6969], ["Y", 0.8357, 0.7694, 0.7772], ["O", 0.159, 0.252, 0.7325], ["O", 0.966, 0.9622, 0.6256], ["O", 0.3442, 0.0706, 0.6737], ["Y", 0.8195, 0.3253, 0.9366], ["O", 0.2616, 0.2545, 0.9068], ["O", 0.0498, 0.9851, 0.8598], ["Y", 0.3164, 0.4012, 0.8693], ["Y", 0.3333, 0.8522, 0.6528], ["Y", 0.3724, 0.5248, 0.6479], ["O", 0.5208, 0.4857, 0.628], ["O", 0.6507, 0.3215, 0.9601], ["O", 0.0329, 0.0282, 0.9624], ["Y", 0.0817, 0.1383, 0.8265], ["Y", 0.6036, 0.425, 0.7469], ["Ga", 0.6625, 0.6366, 0.9471], ["O", 0.2564, 0.8551, 0.802], ["O", 0.2805, 0.9102, 0.8594], ["O", 0.5118, 0.127, 0.8316], ["O", 0.0008, 0.5062, 0.9603], ["O", 0.9334, 0.3965, 0.7949], ["O", 0.9902, 0.8554, 0.6822], ["O", 0.1579, 0.8308, 0.9655], ["O", 0.8606, 0.159, 0.6245], ["Y", 0.0011, 0.6857, 0.927], ["Y", 0.0134, 0.3116, 0.6518], ["O", 0.5347, 0.4726, 0.85], ["O", 0.8373, 0.6703, 0.9598], ["Y", 0.209, 0.9872, 0.7762], ["O", 0.3156, 0.6657, 0.962], ["O", 0.8016, 0.173, 0.7368], ["O", 0.2132, 0.5317, 0.7647], ["O", 0.5085, 0.0072, 0.628], ["Y", 0.2425, 0.6161, 0.7205], ["Y", 0.9554, 0.3993, 0.8736], ["O", 0.3268, 0.1816, 0.6245], ["Y", 0.7838, 0.3216, 0.7076], ["Y", 0.6734, 0.9481, 0.7232], ["Y", 0.9944, 0.0083, 0.7124], ["Y", 0.4926, 0.2899, 0.6524], ["O", 0.1713, 0.3623, 0.9615], ["O", 0.5419, 0.9878, 0.9624], ["O", 0.7431, 0.7581, 0.8655], ["O", 0.1508, 0.941, 0.7336], ["O", 0.4988, 0.8703, 0.8443], ["Y", 0.4473, 0.6512, 0.7744], ["Y", 0.9823, 0.6855, 0.7085], ["Y", 0.8119, 0.8004, 0.6516], ["O", 0.507, 0.4906, 0.9639], ["O", 0.1778, 0.86, 0.6279], ["O", 0.3657, 0.5682, 0.817], ["Y", 0.0559, 0.1941, 0.9301], ["O", 0.1193, 0.2789, 0.7897], ["O", 0.3395, 0.6848, 0.6292], ["O", 0.7718, 0.1815, 0.8991], ["O", 0.0951, 0.3276, 0.8495], ["O", 0.0576, 0.3817, 0.9137], ["O", 0.8295, 0.516, 0.6803], ["O", 0.3409, 0.2107, 0.7812], ["O", 0.286, 0.2158, 0.8431], ["Y", 0.1486, 0.4884, 0.8133], ["O", 0.6259, 0.5347, 0.9145], ["O", 0.8957, 0.6495, 0.8111], ["O", 0.9912, 0.4823, 0.6291], ["O", 0.8413, 0.6506, 0.6265], ["O", 0.865, 0.4833, 0.9049], ["Ga", 0.8211, 0.4582, 0.8096], ["O", 0.6587, 0.8315, 0.629], ["Y", 0.7313, 0.5464, 0.8754], ["Y", 0.349, 0.8607, 0.9403], ["Ga", 0.1703, 0.9957, 0.9515], ["Y", 0.4774, 0.3201, 0.9335], ["O", 0.4154, 0.3904, 0.6827], ["Y", 0.9928, 0.3305, 0.7567], ["Y", 0.3113, 0.7335, 0.8766], ["O", 0.9998, 0.4888, 0.725], ["O", 0.525, 0.9602, 0.6889], ["O", 0.8493, 0.1579, 0.9581], ["O", 0.6591, 0.3983, 0.7886], ["O", 0.8385, 0.9171, 0.7453], ["O", 0.0325, 0.9415, 0.801], ["Ga", 0.2659, 0.3144, 0.7654], ["Y", 0.6874, 0.0257, 0.6527], ["O", 0.6647, 0.7994, 0.9589], ["Y", 0.6953, 0.9737, 0.9308], ["Y", 0.5827, 0.0934, 0.875], ["O", 0.683, 0.3406, 0.6283], ["O", 0.4092, 0.6144, 0.8774], ["O", 0.2196, 0.4725, 0.686], ["O", 0.8871, 0.9864, 0.9104]]}, "structure_after_r2scan": {"lattice_angstrom": [[9.567, 5.524, 0.0], [-9.567, 5.524, 0.0], [0.0, 0.0, 47.69]], "sites_fractional": [["Ga", 0.0013, 0.499, 0.5893], ["Ga", 0.1656, 0.8367, 0.5892], ["Ga", 0.9911, 0.9951, 0.5874], ["Ga", 0.1709, 0.3357, 0.588], ["Ga", 0.3342, 0.6713, 0.5894], ["Ga", 0.331, 0.1673, 0.5866], ["Ga", 0.5066, 0.4992, 0.5892], ["Ga", 0.6633, 0.8337, 0.5894], ["Ga", 0.5001, 0.0024, 0.5889], ["Ga", 0.6683, 0.3321, 0.5885], ["Ga", 0.8355, 0.6661, 0.5873], ["Ga", 0.8368, 0.1663, 0.5868], ["N", 0.1659, 0.668, 0.5762], ["N", 0.3335, 0.0009, 0.5747], ["N", 0.1611, 0.1646, 0.5748], ["N", 0.3398, 0.505, 0.5759], ["N", 0.4989, 0.835, 0.5751], ["N", 0.5023, 0.3328, 0.5746], ["N", 0.6685, 0.6685, 0.5755], ["N", 0.8281, 0.9963, 0.5737], ["N", 0.6683, 0.1672, 0.5751], ["N", 0.8349, 0.4983, 0.575], ["N", 0.0002, 0.8328, 0.5743], ["N", 0.0041, 0.3362, 0.5747], ["Ga", 0.1666, 0.6669, 0.5347], ["Ga", 0.3335, 0.9997, 0.534], ["Ga", 0.1654, 0.1663, 0.5339], ["Ga", 0.3348, 0.5014, 0.5346], ["Ga", 0.5001, 0.8336, 0.5343], ["Ga", 0.5008, 0.3337, 0.5339], ["Ga", 0.6667, 0.6673, 0.5344], ["Ga", 0.8323, 0.999, 0.5335], ["Ga", 0.6664, 0.1666, 0.5341], ["Ga", 0.8337, 0.4996, 0.534], ["Ga", 0.0004, 0.8333, 0.5338], ["Ga", 0.0008, 0.3342, 0.5339], ["N", 0.0, 0.5, 0.5205], ["N", 0.1667, 0.8333, 0.5205], ["N", 0.0, 0.0, 0.5205], ["N", 0.1667, 0.3333, 0.5205], ["N", 0.3333, 0.6667, 0.5205], ["N", 0.3333, 0.1667, 0.5205], ["N", 0.5, 0.5, 0.5205], ["N", 0.6667, 0.8333, 0.5205], ["N", 0.5, 0.0, 0.5205], ["N", 0.6667, 0.3333, 0.5205], ["N", 0.8333, 0.6667, 0.5205], ["N", 0.8333, 0.1667, 0.5205], ["Ga", 0.0, 0.5, 0.4794], ["Ga", 0.1667, 0.8333, 0.4794], ["Ga", 0.0, 0.0, 0.4794], ["Ga", 0.1667, 0.3333, 0.4794], ["Ga", 0.3333, 0.6667, 0.4794], ["Ga", 0.3333, 0.1667, 0.4794], ["Ga", 0.5, 0.5, 0.4794], ["Ga", 0.6667, 0.8333, 0.4794], ["Ga", 0.5, 0.0, 0.4794], ["Ga", 0.6667, 0.3333, 0.4794], ["Ga", 0.8333, 0.6667, 0.4794], ["Ga", 0.8333, 0.1667, 0.4794], ["N", 0.1667, 0.6667, 0.466], ["N", 0.3333, 1.0, 0.466], ["N", 0.1667, 0.1667, 0.466], ["N", 0.3333, 0.5, 0.466], ["N", 0.5, 0.8333, 0.466], ["N", 0.5, 0.3333, 0.466], ["N", 0.6667, 0.6667, 0.466], ["N", 0.8333, 1.0, 0.466], ["N", 0.6667, 0.1667, 0.466], ["N", 0.8333, 0.5, 0.466], ["N", 0.0, 0.8333, 0.466], ["N", 1.0, 0.3333, 0.466], ["Ga", 0.1667, 0.6667, 0.425], ["Ga", 0.3333, 1.0, 0.425], ["Ga", 0.1667, 0.1667, 0.425], ["Ga", 0.3333, 0.5, 0.425], ["Ga", 0.5, 0.8333, 0.425], ["Ga", 0.5, 0.3333, 0.425], ["Ga", 0.6667, 0.6667, 0.425], ["Ga", 0.8333, 1.0, 0.425], ["Ga", 0.6667, 0.1667, 0.425], ["Ga", 0.8333, 0.5, 0.425], ["Ga", 0.0, 0.8333, 0.425], ["Ga", 1.0, 0.3333, 0.425], ["N", 0.0, 0.5, 0.4115], ["N", 0.1667, 0.8333, 0.4115], ["N", 0.0, 0.0, 0.4115], ["N", 0.1667, 0.3333, 0.4115], ["N", 0.3333, 0.6667, 0.4115], ["N", 0.3333, 0.1667, 0.4115], ["N", 0.5, 0.5, 0.4115], ["N", 0.6667, 0.8333, 0.4115], ["N", 0.5, 0.0, 0.4115], ["N", 0.6667, 0.3333, 0.4115], ["N", 0.8333, 0.6667, 0.4115], ["N", 0.8333, 0.1667, 0.4115], ["Ga", 0.0, 0.5, 0.3705], ["Ga", 0.1667, 0.8333, 0.3705], ["Ga", 0.0, 0.0, 0.3705], ["Ga", 0.1667, 0.3333, 0.3705], ["Ga", 0.3333, 0.6667, 0.3705], ["Ga", 0.3333, 0.1667, 0.3705], ["Ga", 0.5, 0.5, 0.3705], ["Ga", 0.6667, 0.8333, 0.3705], ["Ga", 0.5, 0.0, 0.3705], ["Ga", 0.6667, 0.3333, 0.3705], ["Ga", 0.8333, 0.6667, 0.3705], ["Ga", 0.8333, 0.1667, 0.3705], ["N", 0.1667, 0.6667, 0.3571], ["N", 0.3333, 1.0, 0.3571], ["N", 0.1667, 0.1667, 0.3571], ["N", 0.3333, 0.5, 0.3571], ["N", 0.5, 0.8333, 0.3571], ["N", 0.5, 0.3333, 0.3571], ["N", 0.6667, 0.6667, 0.3571], ["N", 0.8333, 1.0, 0.3571], ["N", 0.6667, 0.1667, 0.3571], ["N", 0.8333, 0.5, 0.3571], ["N", 0.0, 0.8333, 0.3571], ["N", 1.0, 0.3333, 0.3571], ["H", 0.3333, 1.0, 0.3357], ["H", 0.1667, 0.1667, 0.3357], ["H", 0.3333, 0.5, 0.3357], ["H", 0.5, 0.8333, 0.3357], ["H", 0.6667, 0.6667, 0.3357], ["H", 0.6667, 0.1667, 0.3357], ["H", 0.8333, 0.5, 0.3357], ["H", 0.0, 0.8333, 0.3357], ["H", 1.0, 0.3333, 0.3357], ["Ga", 0.9982, 0.501, 0.9999], ["Ga", 0.1644, 0.8301, 0.0039], ["Ga", 0.0001, 0.0036, 0.0007], ["Ga", 0.1683, 0.3385, 0.9993], ["Ga", 0.3326, 0.6652, 1.0], ["Ga", 0.3347, 0.166, 0.0018], ["Ga", 0.4972, 0.4978, 0.002], ["Ga", 0.6636, 0.8278, 0.9984], ["Ga", 0.5083, 0.0015, 0.9999], ["Ga", 0.6621, 0.3331, 0.9985], ["Ga", 0.8348, 0.6684, 0.999], ["Ga", 0.8347, 0.1661, 0.9978], ["N", 0.1648, 0.6634, 0.0144], ["N", 0.3374, 0.9987, 0.0137], ["N", 0.1682, 0.1708, 0.0136], ["N", 0.3327, 0.5011, 0.0141], ["N", 0.5008, 0.8307, 0.0132], ["N", 0.4993, 0.3316, 0.0143], ["N", 0.6679, 0.6663, 0.0133], ["N", 0.8298, 0.998, 0.0121], ["N", 0.6713, 0.1706, 0.0126], ["N", 0.831, 0.5001, 0.0125], ["N", 0.9978, 0.8353, 0.014], ["N", 0.9979, 0.3329, 0.0127], ["Ga", 0.1664, 0.6653, 0.0549], ["Ga", 0.3349, 0.0003, 0.0547], ["Ga", 0.167, 0.168, 0.0545], ["Ga", 0.3328, 0.5001, 0.0547], ["Ga", 0.5002, 0.8327, 0.0541], ["Ga", 0.5006, 0.3332, 0.0548], ["Ga", 0.6674, 0.6674, 0.0542], ["Ga", 0.8322, 0.9998, 0.0538], ["Ga", 0.6679, 0.1678, 0.0538], ["Ga", 0.8328, 0.5, 0.0538], ["Ga", 0.9986, 0.8333, 0.0548], ["Ga", 0.9994, 0.3329, 0.0538], ["N", 0.0, 0.5, 0.0679], ["N", 0.1667, 0.8333, 0.0679], ["N", 0.0, 0.0, 0.0679], ["N", 0.1667, 0.3333, 0.0679], ["N", 0.3333, 0.6667, 0.0679], ["N", 0.3333, 0.1667, 0.0679], ["N", 0.5, 0.5, 0.0679], ["N", 0.6667, 0.8333, 0.0679], ["N", 0.5, 0.0, 0.0679], ["N", 0.6667, 0.3333, 0.0679], ["N", 0.8333, 0.6667, 0.0679], ["N", 0.8333, 0.1667, 0.0679], ["Ga", 0.0, 0.5, 0.1089], ["Ga", 0.1667, 0.8333, 0.1089], ["Ga", 0.0, 0.0, 0.1089], ["Ga", 0.1667, 0.3333, 0.1089], ["Ga", 0.3333, 0.6667, 0.1089], ["Ga", 0.3333, 0.1667, 0.1089], ["Ga", 0.5, 0.5, 0.1089], ["Ga", 0.6667, 0.8333, 0.1089], ["Ga", 0.5, 0.0, 0.1089], ["Ga", 0.6667, 0.3333, 0.1089], ["Ga", 0.8333, 0.6667, 0.1089], ["Ga", 0.8333, 0.1667, 0.1089], ["N", 0.1667, 0.6667, 0.1223], ["N", 0.3333, 1.0, 0.1223], ["N", 0.1667, 0.1667, 0.1223], ["N", 0.3333, 0.5, 0.1223], ["N", 0.5, 0.8333, 0.1223], ["N", 0.5, 0.3333, 0.1223], ["N", 0.6667, 0.6667, 0.1223], ["N", 0.8333, 1.0, 0.1223], ["N", 0.6667, 0.1667, 0.1223], ["N", 0.8333, 0.5, 0.1223], ["N", 0.0, 0.8333, 0.1223], ["N", 1.0, 0.3333, 0.1223], ["Ga", 0.1667, 0.6667, 0.1634], ["Ga", 0.3333, 1.0, 0.1634], ["Ga", 0.1667, 0.1667, 0.1634], ["Ga", 0.3333, 0.5, 0.1634], ["Ga", 0.5, 0.8333, 0.1634], ["Ga", 0.5, 0.3333, 0.1634], ["Ga", 0.6667, 0.6667, 0.1634], ["Ga", 0.8333, 1.0, 0.1634], ["Ga", 0.6667, 0.1667, 0.1634], ["Ga", 0.8333, 0.5, 0.1634], ["Ga", 0.0, 0.8333, 0.1634], ["Ga", 1.0, 0.3333, 0.1634], ["N", 0.0, 0.5, 0.1768], ["N", 0.1667, 0.8333, 0.1768], ["N", 0.0, 0.0, 0.1768], ["N", 0.1667, 0.3333, 0.1768], ["N", 0.3333, 0.6667, 0.1768], ["N", 0.3333, 0.1667, 0.1768], ["N", 0.5, 0.5, 0.1768], ["N", 0.6667, 0.8333, 0.1768], ["N", 0.5, 0.0, 0.1768], ["N", 0.6667, 0.3333, 0.1768], ["N", 0.8333, 0.6667, 0.1768], ["N", 0.8333, 0.1667, 0.1768], ["Ga", 0.0, 0.5, 0.2178], ["Ga", 0.1667, 0.8333, 0.2178], ["Ga", 0.0, 0.0, 0.2178], ["Ga", 0.1667, 0.3333, 0.2178], ["Ga", 0.3333, 0.6667, 0.2178], ["Ga", 0.3333, 0.1667, 0.2178], ["Ga", 0.5, 0.5, 0.2178], ["Ga", 0.6667, 0.8333, 0.2178], ["Ga", 0.5, 0.0, 0.2178], ["Ga", 0.6667, 0.3333, 0.2178], ["Ga", 0.8333, 0.6667, 0.2178], ["Ga", 0.8333, 0.1667, 0.2178], ["N", 0.1667, 0.6667, 0.2313], ["N", 0.3333, 1.0, 0.2313], ["N", 0.1667, 0.1667, 0.2313], ["N", 0.3333, 0.5, 0.2313], ["N", 0.5, 0.8333, 0.2313], ["N", 0.5, 0.3333, 0.2313], ["N", 0.6667, 0.6667, 0.2313], ["N", 0.8333, 1.0, 0.2313], ["N", 0.6667, 0.1667, 0.2313], ["N", 0.8333, 0.5, 0.2313], ["N", 0.0, 0.8333, 0.2313], ["N", 1.0, 0.3333, 0.2313], ["H", 0.3333, 1.0, 0.2526], ["H", 0.1667, 0.1667, 0.2526], ["H", 0.3333, 0.5, 0.2526], ["H", 0.5, 0.8333, 0.2526], ["H", 0.6667, 0.6667, 0.2526], ["H", 0.6667, 0.1667, 0.2526], ["H", 0.8333, 0.5, 0.2526], ["H", 0.0, 0.8333, 0.2526], ["H", 1.0, 0.3333, 0.2526], ["O", 0.4853, 0.916, 0.9043], ["O", 0.0902, 0.1689, 0.6776], ["O", 0.2089, 0.7726, 0.6976], ["Y", 0.5484, 0.7014, 0.8401], ["Ga", 0.8891, 0.8813, 0.883], ["Y", 0.253, 0.0835, 0.8814], ["O", 0.1812, 0.6709, 0.9161], ["O", 0.8088, 0.227, 0.6751], ["Y", 0.378, 0.0096, 0.7114], ["O", 0.7715, 0.9327, 0.6859], ["O", 0.4465, 0.7895, 0.7386], ["O", 0.4215, 0.4725, 0.7535], ["Ga", 0.8353, 0.4992, 0.6417], ["Ga", 0.3863, 0.9443, 0.8267], ["O", 0.1798, 0.9361, 0.917], ["O", 0.5505, 0.2403, 0.7215], ["O", 0.1873, 0.3619, 0.6264], ["Y", 0.0495, 0.7927, 0.8385], ["Y", 0.479, 0.3071, 0.8203], ["O", 0.3316, 0.1504, 0.9626], ["O", 0.7889, 0.6135, 0.7411], ["O", 0.0994, 0.6091, 0.8495], ["O", 0.9412, 0.741, 0.8846], ["O", 0.6361, 0.735, 0.7957], ["Y", 0.1465, 0.0265, 0.6499], ["O", 0.7693, 0.4049, 0.8474], ["O", 0.4774, 0.2031, 0.8955], ["Ga", 0.1572, 0.5177, 0.9426], ["Ga", 0.2299, 0.3184, 0.6972], ["Y", 0.8244, 0.7696, 0.7767], ["O", 0.1474, 0.2508, 0.7327], ["O", 0.9613, 0.9607, 0.6254], ["O", 0.3377, 0.0689, 0.6738], ["Y", 0.8145, 0.3305, 0.9365], ["O", 0.2501, 0.2561, 0.9067], ["O", 0.0382, 0.9889, 0.8596], ["Y", 0.3025, 0.4028, 0.8696], ["Y", 0.3265, 0.8505, 0.6526], ["Y", 0.3631, 0.522, 0.648], ["O", 0.5131, 0.4857, 0.6281], ["O", 0.645, 0.3253, 0.9598], ["O", 0.028, 0.0305, 0.962], ["Y", 0.0661, 0.1419, 0.8266], ["Y", 0.5863, 0.4203, 0.7474], ["Ga", 0.6559, 0.6403, 0.9473], ["O", 0.2451, 0.8609, 0.8017], ["O", 0.2692, 0.9165, 0.8588], ["O", 0.5027, 0.1315, 0.8312], ["O", 0.9955, 0.5091, 0.9603], ["O", 0.9225, 0.3994, 0.7947], ["O", 0.9807, 0.8564, 0.6821], ["O", 0.1524, 0.8336, 0.9652], ["O", 0.8551, 0.1595, 0.6244], ["Y", 0.9928, 0.6901, 0.927], ["Y", 0.0046, 0.3118, 0.652], ["O", 0.5213, 0.4757, 0.8502], ["O", 0.8309, 0.6728, 0.9596], ["Y", 0.1977, 0.9925, 0.7761], ["O", 0.311, 0.6674, 0.9616], ["O", 0.7959, 0.1758, 0.7359], ["O", 0.2017, 0.5361, 0.7644], ["O", 0.5021, 0.0055, 0.6276], ["Y", 0.2306, 0.6166, 0.7203], ["Y", 0.9466, 0.4058, 0.8736], ["O", 0.3201, 0.1801, 0.6246], ["Y", 0.7747, 0.3248, 0.7075], ["Y", 0.6636, 0.9508, 0.7229], ["Y", 0.9807, 0.0069, 0.7123], ["Y", 0.485, 0.2891, 0.6525], ["O", 0.1649, 0.3642, 0.9612], ["O", 0.5343, 0.9903, 0.962], ["O", 0.7338, 0.761, 0.8638], ["O", 0.1247, 0.9289, 0.7347], ["O", 0.487, 0.8733, 0.8435], ["Y", 0.4371, 0.6563, 0.7737], ["Y", 0.9722, 0.6886, 0.7092], ["Y", 0.8042, 0.7991, 0.6513], ["O", 0.5011, 0.4933, 0.964], ["O", 0.1734, 0.8613, 0.6276], ["O", 0.3548, 0.5691, 0.8155], ["Y", 0.0455, 0.1952, 0.9303], ["O", 0.1105, 0.2825, 0.7896], ["O", 0.3349, 0.6843, 0.6289], ["O", 0.7614, 0.1866, 0.899], ["O", 0.0832, 0.3327, 0.8491], ["O", 0.049, 0.3842, 0.9135], ["O", 0.8221, 0.5187, 0.68], ["O", 0.3373, 0.2181, 0.7799], ["O", 0.2721, 0.2194, 0.8424], ["Y", 0.1381, 0.4949, 0.8131], ["O", 0.6156, 0.5413, 0.9143], ["O", 0.8898, 0.6542, 0.8099], ["O", 0.9836, 0.4815, 0.6289], ["O", 0.836, 0.6514, 0.6261], ["O", 0.8556, 0.4882, 0.9048], ["Ga", 0.8111, 0.4622, 0.8094], ["O", 0.6558, 0.8342, 0.6284], ["Y", 0.7203, 0.5499, 0.8755], ["Y", 0.3413, 0.8614, 0.9405], ["Ga", 0.1664, 0.9993, 0.9514], ["Y", 0.4708, 0.3245, 0.9334], ["O", 0.4038, 0.3864, 0.6825], ["Y", 0.9831, 0.3333, 0.7568], ["Y", 0.3, 0.7406, 0.8763], ["O", 0.9903, 0.4903, 0.7246], ["O", 0.5171, 0.96, 0.6883], ["O", 0.8432, 0.1614, 0.9578], ["O", 0.647, 0.4029, 0.7892], ["O", 0.8217, 0.9126, 0.7446], ["O", 0.0217, 0.9472, 0.8008], ["Ga", 0.2562, 0.3186, 0.7652], ["Y", 0.6809, 0.0262, 0.6524], ["O", 0.6597, 0.8041, 0.9587], ["Y", 0.6857, 0.9783, 0.9308], ["Y", 0.5726, 0.0993, 0.8748], ["O", 0.6756, 0.3415, 0.6281], ["O", 0.3913, 0.6162, 0.8759], ["O", 0.2103, 0.472, 0.686], ["O", 0.8749, 0.99, 0.9097]]}, "definitions": "The barrier for holes is the channel's valence edge less the insulator's, and that for electrons is the insulator's conduction edge less the channel's. By our own rule, the glass's valence edge passes over one filled level for every 20 anions, which in oxides usually puts it 0.2 to 0.7 eV under the highest, and with nitrogen can put it further. Its conduction edge passes over up to as many empty levels that are spread over fewer than ten atoms.", "run_times": ["r²SCAN and HSE06 on the channel's crystal (4 atoms): 11 s on 16 vCPUs (Intel Xeon).", "melt, quench and vibrations of the glass with PET-MAD, 6 runs (100 atoms): 1,269 to 1,953 s each on 4 vCPUs (AMD EPYC).", "r²SCAN relaxation of the glass in the DFT code, 6 runs (100 atoms): 99 to 642 s each on 16 vCPUs (AMD EPYC, Intel Xeon).", "levels of the glass in the DFT code, once with HSE06 and twice with dielectric-dependent PBE0, 6 runs (100 atoms): 203 to 307 s each on 16 vCPUs (AMD EPYC).", "melt and quench of the insulator on the channel with PET-MAD, 10 runs (287 atoms): 715 to 1,841 s each on 16 vCPUs (AMD EPYC, Intel Xeon).", "r²SCAN relaxation of the stack in the DFT code, 10 runs (377 atoms): 333 to 1,041 s each on 16 vCPUs (AMD EPYC, Intel Xeon)."]}